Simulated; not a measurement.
{"formula": "AgCd2AlO4", "space_group": "I-42m", "property": "point defect", "of": {"defect": "Mg on Al's site"}, "method": {"name": "r²SCAN supercell at one k-point, searched from several starting structures in PBEsol, corrected for its size, and set against HSE06's band edges", "program": "VASP 6.6.1, with our DFT code for the band edges and the permittivity, and pydefect 0.10.1 for the correction", "known_error": "Twenty-four acceptors' levels were 0.26 eV from measured ones on average, and mostly too deep, and localised holes were up to 0.8 eV too deep; formation energies were 0.5 eV off for Schottky and Frenkel pairs, nearly all in halides, and a like calculation of neutral oxygen vacancies was 0.8 eV off."}, "notes": ["Charges from +1 to −1 were calculated, in a supercell of 64 atoms whose images lie 10.2 Å apart. There, at one mean-value k-point, away from Γ, VASP relaxed nine defect structures with PBEsol, and then, with r²SCAN, the best at each charge that the defect held. A relaxation stops, often at its first step in the second functional, once it is predicted to gain under 4 meV more in the first or 8 meV in the second, and that gain is counted. One that runs out of steps may have up to 50 meV left. The size correction (after Kumagai and Oba) uses a static permittivity of 9.7 to 19.1 by axis.", "Only the nearest neighbours are listed, so longer bonds may be left out.", "The remaining notes are on the crystal's structure and ground state.", "r²SCAN puts Cu's and Ag's filled d levels too high, so such a compound's gap is typically 0.8 to 1.5 eV too narrow, and can close."], "caution": "Some of these results are doubtful; see the notes after them.", "structure": {"cell": {"a": 5.116, "c": 8.756}, "sites": [["Ag", "2a", 0, 0, 0], ["Cd", "4d", 0, 0.5, 0.25], ["Al", "2b", 0, 0, 0.5], ["O", "8i", 0.2011, 0.2011, 0.3854]], "relaxed_in": "r²SCAN", "starting_structure": "a calculated one from the Alexandria database"}, "values": {"host_band_gap_eV": 1.36, "stable_charges": [0, -1], "further_charges_may_be_stable": true, "transition_levels": [{"charges": "0/-1", "above_valence_band_eV": 0.95, "below_conduction_band_eV": 0.41, "kind": "hole localised at the defect"}], "formation_energy_with_fermi_level_at_valence_band_top_eV": {"0": 1.95, "-1": 2.9}, "formation_energy_with_fermi_level_in_mid_gap_eV": 1.95, "growth_for_these_energies": {"chemical_potentials_from_elements_at_0_K_eV": {"Mg": -5.32, "Al": -6.89}, "in_equilibrium_with": ["the phases into which the crystal would decompose, in its place", "elemental Ag", "solid AgAlO₂ from the Materials Project", "solid Al₂O₃ from the Materials Project", "solid MgAl₂O₄ from the Materials Project"]}, "unpaired_electrons": {"0": 1, "-1": 0}, "capture_of_a_carrier": {"charge_before": 0, "captures": "electron", "zero_phonon_line_eV": 0.41, "relaxation_energy_eV": 0.56, "mean_phonon_energy_meV": 50, "huang_rhys_factor": 11.3, "classical_barrier_to_nonradiative_capture_eV": 0.01, "emission_peak_if_radiative_eV": null, "emission_width_at_300_K_eV": null}}, "ground_state": {"method": "r²SCAN", "program": "our DFT code", "energy_above_hull_meV_per_atom": 93, "magnetic_order": "none"}, "notes_on_the_results": {"notes": ["Aligned by the mean electrostatic potential, HSE06's valence-band top lies 0.81 eV below r²SCAN's, and its conduction-band bottom 0.30 eV above r²SCAN's, whose gap is 0.25 eV with the supercell's settings. Unless it is said below, a deep level stays put while those edges move, so its depth changes by that edge's shift.", "At the level (0/−1) the hole is localised on a single Ag (one with 4 O neighbours). Its energy is taken from the orbital that it empties, in the distorted cell with that orbital filled, since r²SCAN would spread it out, and moves with the valence-band top from r²SCAN to HSE06. It isn't known whether the defect can turn positive, since no starting structure put a second hole into the first one's distortion.", "At a charge of −1, it has 4 O at 1.92 Å, where Al had 4 O at 1.77 Å. At a charge of 0 the defect has the localised hole. 60% of its orbital is on one Ag, with 27% in all on three O nearby. The Ag's 4 bonds to O, of 2.26 to 2.43 Å, change by between −0.20 and +0.01 Å.", "By these energies the crystal can't form from O₂ at 1000 K and 1 bar (−1.10 eV for O), so, of the growths that its competing phases allow, the one that needs the least of that gas is taken, whether or not it is the best. These energies put the crystal 93 meV per atom above its competing phases of other formulas, so it is taken as level with them, which narrows the chemical potentials' range or fixes them.", "At a charge of 0 the defect can capture an electron from the conduction-band bottom, which frees 0.41 eV. The atoms then move, by 3.0 amu^½ Å in mass-weighted distance, and give 0.56 eV to phonons, which is more than that, so it gives off no light. Of that relaxation, 0.22 eV is the correction for the cell's size, mostly for the ions' polarisation beyond it. The motion and its forces are only those within the cell. By the forces that set off that motion, the phonons' mean energy is 50 meV, and so the Huang–Rhys factor is 11. The two states' parabolas cross 0.01 eV up, which is the classical barrier to capture without light. Any error in HSE06's gap passes into these energies. Stiff modes rule the phonons' mean energy, so the Huang–Rhys factor is a lower bound. In our tests in GaN, this method's emission peaks were 0.15 to 0.9 eV too low.", "By this method a hole also traps itself in the perfect crystal, by 0.47 eV, so no more than the rest of its depth binds it to the defect.", "With the Fermi level at the valence-band top, the formation energy is 3.27 eV at a charge of +1. By these runs that charge is never stable, and in a larger cell the defect may not keep it.", "No growth is in equilibrium with so unstable a crystal. Its own atoms' chemical potentials are on average 0.09 eV higher than those that are used, and one element's may be many times that, which would shift the formation energies, but not the levels."]}, "run_times": {"this_property": ["Our DFT code, r²SCAN single point (8 atoms, 75 k-points): 6 s on 4 vCPUs (AMD EPYC).", "Our DFT code, HSE06 single point with band energies (8 atoms, 147 k-points, bands at 2 k-points): 8.9 min on 16 vCPUs (AMD EPYC).", "Our DFT code, r²SCAN single point with band energies (8 atoms, 6×6×6 k-mesh, bands at 4 k-points): 7 s on 4 vCPUs (AMD EPYC).", "Our DFT code, r²SCAN DFPT Γ-point phonons, permittivity and Born charges with their ground state (8 atoms, 300 k-points, 9×9×9 k-mesh for the density and further k-points of its own for the field's response): 67 s on 16 vCPUs (AMD EPYC).", "Our DFT code, r²SCAN DFPT Γ-point phonons with their ground state (8 atoms, 12×12×12 k-mesh): 79 s on 16 vCPUs (AMD EPYC).", "pydefect, finite-size charge corrections, 13 runs: 2 to 3 s each on 4 vCPUs (AMD EPYC), summing to 30 s.", "Its runs, timed or not, include those on the perfect crystal, and any on an element, but not those behind its hull of competing phases."]}}